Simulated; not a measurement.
{"formula": "HfVNi2Cu2Al2", "space_group": "P-4m2", "property": "magnetic ground state among collinear orders", "method": {"name": "r²SCAN", "program": "dft", "known_error": "On metals of V to Ni other than oxides and halides in our tests, it told rightly whether a magnet has a net moment or is an antiferromagnet in 82 of 96, made strong magnets' net moments 14% too large on average, and gave moments to 13 of 22 that have no magnetic order. Its competing phases and elements may have used any of our builds. Put on one zero, their energies agreed within 0.13 meV per atom in nine of ten, but about one magnetic run in fifty ended in another state."}, "notes": ["The moments are spins alone, and a site's is that within a sphere whose radius is about 0.4 of its atom's shortest bond.", "The values with spin–orbit coupling rest on a further run, with no atom moved and the spins started along c. All the others leave it out.", "Plain r²SCAN's moments in the antiferromagnetic metals that we tested were about right where the measured ones are large, but 1 to 2 μB too high where those are about 2 μB or less. Plain r²SCAN also gives moments, small or large, to many metals that have no magnetic order."], "caution": "Some of these results are doubtful; see the notes after them.", "structure": {"cell": {"a": 4.195, "c": 6.009}, "sites": [["Hf", "1a", 0, 0, 0], ["V", "1c", 0.5, 0.5, 0.5], ["Ni", "2g", 0, 0.5, 0.2705], ["Cu", "2g", 0, 0.5, 0.7301], ["Al", "1b", 0.5, 0.5, 0], ["Al", "1d", 0, 0, 0.5]], "relaxed_in": "r²SCAN", "starting_structure": "a calculated one from the Open Quantum Materials Database"}, "values": {"magnetic_order": "antiferromagnetic", "kind_of_order_is_decided_in_this_method": false, "net_moment_μB_per_formula_unit": 0.0, "site_moments_μB": {"V": [0.48, -0.48]}, "with_spin_orbit": {"sizes_of_spin_moments_μB": {"V": 0.47}}, "without_it_on_the_same_k_points": {"sizes_of_spin_moments_μB": {"V": 0.48}}, "list_of_orders": [{"order": "the ground state's order (spins opposed in half of the V–V pairs at 4.20 Å)", "energy_meV_per_magnetic_atom": -0.8}, {"order": "no moments", "energy_meV_per_magnetic_atom": 0}]}, "ground_state": {"method": "r²SCAN", "program": "dft", "energy_above_hull_meV_per_atom": 67}, "notes_on_the_results": {"notes": ["By their coarse meshes of k-points, the list's energies can be several meV off.", "The magnetic order is undecided, since the lowest states are too close to rank with confidence. The values are for one of them. Spins are opposed in half of the V–V pairs at 4.20 Å and in all at 5.93 Å. The spins form alternating (101) layers, 3.4 Å apart. Only some starts reach its moments, and DFT often gives such a metal moments that the real one lacks, so this one's may not be real.", "This is the lowest state found from nine collinear starts. The list's distances and energies, per V, are from rougher runs with fewer k-points, on the structure relaxed from parallel spins. With the two compared states relaxed and with the full k-points, this state lies 0.7 meV per V below the state without moments."]}}